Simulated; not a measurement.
{"formula": "Sc2TaMn5B2", "space_group": "P4/mbm", "property": "relaxed structure and formation energy", "method": {"name": "r²SCAN", "program": "dft", "known_error": "On magnetic metals in our tests, it missed measured formation enthalpies by 0.08 eV per atom and volumes by 2% on average. Its competing phases and elements may have used any of our builds. Put on one zero, their energies agreed within 0.13 meV per atom in nine of ten, but about one magnetic run in fifty ended in another state."}, "notes": ["A learned potential took the relaxation's first steps, and DFT finished it. No distortion of lower symmetry was looked for, except any that an order of spins or orbitals brings, so the crystal may be unstable against one.", "The values with spin–orbit coupling rest on a further run, with no atom moved and the spins started along c. All the others leave it out.", "The hull is built from a list of measured and predicted phases of these elements, in the same method. Most of those were relaxed by a learned potential and then loosely by DFT, which in a few left the potential's cell as it was.", "In our tests the cohesive energies of 22 transition metals missed by 0.4 eV per atom on average, and a compound carries its elements' errors in proportion.", "The states at the Fermi level are averaged over about 0.1 eV.", "A label such as Mn1 counts that element's sites, in the structure's order.", "Our list of phases has no other structure of this formula, so none was compared.", "The magnetic orders were compared without spin–orbit coupling, which is strong on Ta, and can change which is lowest.", "r²SCAN can give a metal moments that are too large, or that the real one lacks, and can choose the wrong order."], "structure": {"cell": {"a": 9.164, "c": 3.106}, "sites": [["Sc", "4g", 0.1759, 0.6759, 0], ["Ta", "2a", 0, 0, 0], ["Mn", "2c", 0, 0.5, 0.5], ["Mn", "8j", 0.0688, 0.2241, 0.5], ["B", "4g", 0.3823, 0.8823, 0]], "relaxed_in": "r²SCAN", "before_relaxation": {"source": "a guess, made by putting other elements into a known structure and scaling its cell", "space_group": "P4/mbm", "cell": {"a": 8.987, "c": 3.129}, "sites": [["Sc", "4g", 0.1745, 0.6745, 0], ["Ta", "2a", 0, 0, 0], ["Mn", "2c", 0, 0.5, 0.5], ["Mn", "8j", 0.07, 0.2242, 0.5], ["B", "4g", 0.3814, 0.8814, 0]]}}, "values": {"formation_energy_eV_per_atom": -0.255, "energy_above_hull_meV_per_atom": 132, "cohesive_energy_eV_per_atom": 4.71, "band_gap_eV": 0.0, "states_at_fermi_level_per_eV_per_atom": 0.46, "unenhanced_sommerfeld_coefficient_mJ_per_K2_per_mol_of_atoms": 1.09, "density_g_per_cm3": 7.22, "volume_Å3_per_atom": 13.04, "magnetic_order": "ferrimagnetic", "kind_of_order_is_decided_in_this_method": true, "net_moment_μB_per_formula_unit": 9.66, "formation_energy_with_spin_orbit_eV_per_atom": -0.257, "band_gap_with_spin_orbit_eV": 0.0, "states_at_fermi_level_with_spin_orbit_per_eV_per_atom": 0.47, "dimensions_of_bonding": 3, "is_polar": false, "nearest_neighbours_Å": {"Mn–B": 2.17, "Ta–Mn": 2.65, "Sc–B": 2.68}, "neighbours": {"Sc": "3 B (1 at 2.68 and 2 at 2.74 Å), 10 Mn (2 at 2.76, 4 at 2.84 and 4 at 2.88 Å), 2 Sc at 3.11 Å and 2 Ta at 3.38 Å", "Ta": "8 Mn at 2.65 Å, 2 Ta at 3.11 Å and 4 Sc at 3.38 Å", "Mn1": "4 B at 2.18 Å, 4 Mn at 2.61 Å and 4 Sc at 2.76 Å", "Mn2": "2 B at 2.17 Å (91° apart), 6 Mn (2 at 2.61 to 2.68 and 4 at 3.04 to 3.11 Å), 2 Ta at 2.65 Å and 4 Sc (2 at 2.84 and 2 at 2.88 Å)", "B": "6 Mn (4 at 2.17 and 2 at 2.18 Å) and 3 Sc (1 at 2.68 and 2 at 2.74 Å)"}, "lowest_mixture_of_other_formulas": [{"formula": "Sc6Mn23", "space_group": "Fm-3m", "share_of_atoms": 0.474, "formation_energy_eV_per_atom": -0.098, "structure_is_by_analogy": true}, {"formula": "ScMn2", "space_group": "Fd-3m", "share_of_atoms": 0.185, "formation_energy_eV_per_atom": -0.138, "structure_is_by_analogy": true}, {"formula": "Sc2TaB6", "space_group": "P6/mmm", "share_of_atoms": 0.18, "formation_energy_eV_per_atom": -0.957, "structure_is_from": "Alexandria"}, {"formula": "TaB", "space_group": "Cmcm", "share_of_atoms": 0.16, "formation_energy_eV_per_atom": -0.884, "structure_is_from": "the Materials Project"}], "energy_above_that_mixture_meV_per_atom": 132}, "notes_on_the_results": {"notes": ["The formation energy is relative to hcp Sc (ferromagnetic in r²SCAN, unlike the real metal; the moments lower that metal by about 40 meV per Sc atom), bcc Ta, antiferromagnetic δ-Mn (lower in r²SCAN than its usual form) and α-rhombohedral B."]}, "run_times": {"relaxation_and_ground_state": ["The learned potential PET-OMat, first guess at the structure, which DFT may not use (20 atoms): 8 s on 4 vCPUs (AMD EPYC).", "r²SCAN single point (20 atoms, 40 k-points, spin-polarised): 42 s on 4 vCPUs (AMD EPYC).", "r²SCAN single point, 2 runs (20 atoms, spin-polarised, light settings): 15 s (162 k-points) and 18 s (144 k-points) on 16 vCPUs (AMD EPYC).", "r²SCAN relaxation, 3 runs (spin-polarised): from 14 s (20 atoms, 144 k-points, 6 steps) to 2.0 min (40 atoms, 72 k-points, 9 steps) on 16 vCPUs, summing to 2.5 min.", "r²SCAN single point (20 atoms, 162 k-points, light settings): 10 s on 4 vCPUs (AMD EPYC).", "r²SCAN single point, 20 runs (spin-polarised): from 6 s (20 atoms, 180 k-points, light settings) to 2.1 min (80 atoms, 54 k-points, light settings) on 16 vCPUs, summing to 10 min.", "r²SCAN single point with band energies (20 atoms, 320 k-points, bands at 114 k-points, spin-polarised): 25 s on 16 vCPUs (AMD EPYC).", "r²SCAN single point with density of states (20 atoms, 108 k-points, 864-point k-mesh for the density of states, spin-polarised): 26 s on 16 vCPUs (Intel Xeon).", "r²SCAN+SOC single point with density of states (20 atoms, 108 k-points, 864-point k-mesh for the density of states): 2.6 min on 16 vCPUs (Intel Xeon).", "Together these used 4.5 vCPU-hours."]}}